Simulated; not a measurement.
{"formula": "Bi2O2(SO4)", "space_group": "C2/c", "property": "point defect", "of": {"defect": "Cl on O's site", "site": ["O", "8f", 0.248, 0.4735, 0.622]}, "method": {"name": "r²SCAN supercell at one k-point, searched from several starting structures in PBEsol, relaxed in VASP, given its energies by single points in our DFT code, corrected for its size, and set against HSE06's band edges", "program": "VASP 6.6.1 for the supercells' structures, with our DFT code for their energies, our DFT code for the band edges and the permittivity, and pydefect 0.10.1 for the correction", "known_error": "Twenty donors' levels were 0.15 eV from measured ones on average, but the seven deeper than 0.1 eV were 0.4 off and the worst 1.4; formation energies were 0.5 eV off for Schottky and Frenkel pairs, nearly all in halides, and a like calculation of neutral oxygen vacancies was 0.8 eV off. All those tests but the oxygen vacancies' had VASP's energies for the supercells, and not our DFT code's. The cells weren't relaxed again in our DFT code, which would usually change the energies only slightly. A capture's relaxation and emission peak are more sensitive to that."}, "notes": ["The remaining notes are on the crystal's structure and ground state.", "With spin–orbit coupling a gap in r²SCAN is usually too narrow, so it needn't be nearer the real one than the gap without."], "caution": "Some of these results are doubtful; see the notes after them.", "values": {"host_band_gap_eV": 4.04, "stable_charges": [1, 0, -1], "transition_levels": [{"charges": "+1/0", "above_valence_band_eV": 3.32, "below_conduction_band_eV": 0.72, "kind": "electron localised at the defect"}, {"charges": "0/-1", "above_valence_band_eV": null, "below_conduction_band_eV": null}], "formation_energy_with_fermi_level_at_valence_band_top_eV": {"+1": -0.5, "0": 2.82, "-1": 6.34}, "formation_energy_with_fermi_level_in_mid_gap_eV": 1.52, "growth_for_these_energies": {"favours_the_defect": "most", "chemical_potentials_from_elements_at_0_K_eV": {"Cl": -1.53, "O": -1.93}, "in_equilibrium_with": ["solid Bi₂O(SO₄)₂", "solid Bi₂S₃ from the Materials Project", "solid BiOCl from the Materials Project"]}, "unpaired_electrons": {"+1": 0, "0": 1, "-1": 0}, "capture_of_a_carrier": {"charge_before": 0, "captures": "hole", "zero_phonon_line_eV": 3.32, "relaxation_energy_eV": 1.11, "mean_phonon_energy_meV": 44, "huang_rhys_factor": 25.3, "classical_barrier_to_nonradiative_capture_eV": 1.1, "emission_peak_if_radiative_eV": 2.21, "emission_width_at_300_K_eV": 0.63}}, "structure": {"cell": {"a": 14.227, "b": 4.229, "c": 8.191, "beta": 106.66}, "sites": [["Bi", "8f", 0.1678, -0.0115, 0.0833], ["S", "4e", 0, 0.4499, 0.25], ["O", "8f", 0.0084, 0.246, 0.4006], ["O", "8f", 0.09, 0.3561, 0.7826], ["O", "8f", 0.248, 0.4735, 0.622]], "relaxed_in": "r²SCAN", "starting_structure": "a calculated one from the Open Quantum Materials Database"}, "ground_state": {"method": "r²SCAN", "program": "our DFT code", "energy_above_hull_meV_per_atom": 0, "magnetic_order": "none"}, "notes_on_the_results": {"notes": ["Charges from +1 to −1 were calculated, in a supercell of 90 atoms whose images lie 9.5 Å apart. There, at one mean-value k-point, away from Γ, VASP relaxed eleven defect structures with PBEsol, and then, with r²SCAN, the best at each charge that the defect held. A relaxation stops, often at its first step in the second functional, once it is predicted to gain under 4 meV more in the first or 8 meV in the second, and that gain is counted. One that runs out of steps may have up to 50 meV left. The size correction (after Kumagai and Oba) uses a static permittivity of 23 to 59 by axis. Of three sites it is on the one that is lowest at a charge of +1, by 1.14 and 1.41 eV in PBEsol. Its other charges were started only there, and on another site its levels may differ.", "Aligned by the mean electrostatic potential, HSE06's valence-band top lies 0.52 eV below r²SCAN's, and its conduction-band bottom 0.19 eV above r²SCAN's, whose gap is 3.32 eV with the supercell's settings. These values leave out spin–orbit coupling, which narrows the ground state's gap by 0.65 eV. Unless it is said below, a deep level stays put while those edges move, so its depth changes by that edge's shift.", "The formation energies and levels are from single points in our DFT code with r²SCAN, at the same k-point, on the structures that VASP relaxed: the perfect cell's and the defect's at charges of +1, 0 and −1, and also as the trapped electron distorts it. The elements' energies are our DFT code's too, as the chemical potentials are. The structures, the spins, the orbitals that decide which states count and the relaxation that follows a capture are VASP's. So are r²SCAN's own gap and band edges above.", "At the level (+1/0) the electron is localised on a single Bi (one with 1 Cl and 4 O neighbours). Its energy is taken from the orbital that it fills, in the distorted cell with that orbital empty, since r²SCAN would spread it out, and moves with the conduction-band bottom from r²SCAN to HSE06. The level (0/−1) isn't settled, since if the localised electron comes out too deep, it comes out too near the conduction band. The crossing (+1/−1) doesn't depend on that, and lies 3.42 eV above the valence-band top.", "At a charge of +1, it has 4 Bi at 2.63 to 2.73 Å and 7 O at 2.87 to 3.13 Å, where O had 4 Bi at 2.24 to 2.52 Å and 7 O at 2.74 to 3.12 Å. At a charge of −1, it has 4 Bi at 2.69 to 2.82 Å and 7 O at 2.88 to 3.14 Å, where O had 4 Bi at 2.24 to 2.52 Å and 7 O at 2.74 to 3.12 Å, and one Bi atom has moved 0.8 Å away from the defect's site. At a charge of 0 the defect has the localised electron. 67% of its orbital is on one Bi. The Bi's 4 bonds to O, of 2.22 to 2.63 Å, lengthen by between 0.00 and 0.31 Å, and its bond to Cl, of 2.73 Å, lengthens by 0.19 Å. The Bi moves 0.22 Å relative to those neighbours.", "At a charge of 0 the defect can capture a hole from the valence-band top, which frees 3.32 eV. The atoms then move, by 6.4 amu^½ Å in mass-weighted distance, and give 1.11 eV to phonons, so the emission peaks at 2.21 eV. Of that relaxation, 0.30 eV is the correction for the cell's size, mostly for the ions' polarisation beyond it. The motion and its forces are only those within the cell. By the forces that set off that motion, the phonons' mean energy is 44 meV, and so the Huang–Rhys factor is 25. That makes the band 0.52 eV wide at half its height in the cold, and 0.63 eV at 300 K. The two states' parabolas cross 1.1 eV up, which is the classical barrier to capture without light. Any error in HSE06's gap passes into these energies. Stiff modes rule the phonons' mean energy, so the Huang–Rhys factor is a lower bound. In our tests in GaN, this method's emission peaks were 0.15 to 0.9 eV too low.", "These numbers aren't settled, and are only for information. Counted from the valence-band top, the runs put the level (0/−1) at 3.53 eV.", "Cl₂ and O₂ are taken as no richer than at 1000 K and 1 bar, and all else is at 0 K. With the Fermi level less than 0.50 eV above the valence-band top its energy is below zero, so it would form until it had pushed the Fermi level back.", "The charge 0 is stable by only 0.10 eV, which is within this method's error, so it may not be stable at all. Only the nearest neighbours are listed, so longer bonds may be left out. In such a compound of Bi, HSE06's gap may be too wide as well as too narrow, and the levels' depths err with it. The edges' error also passes into the formation energies of charged states, and of those with a shallow or localised carrier.", "The remaining notes are on the crystal's structure and ground state.", "Without spin–orbit coupling, a wide gap in r²SCAN of an oxide of Bi is typically within about 10% of the measured edge of absorption."]}, "run_times": {"this_property": ["Our DFT code, r²SCAN single point, 6 runs: from 14 s (18 atoms, 36 k-points) to 3.1 min (90 atoms, 1 k-point, spin-polarised) on 4 vCPUs (Intel Xeon), summing to 9.8 min.", "Our DFT code, HSE06 single point with band energies (18 atoms, 25 k-points, bands at 5 k-points): 57 s on 16 vCPUs (AMD EPYC).", "Our DFT code, r²SCAN single point with band energies, 2 runs (18 atoms, 80 k-points): 14 s (bands at 4 k-points) and 85 s (bands at 15 k-points) on 4 vCPUs.", "Our DFT code, r²SCAN DFPT Γ-point phonons, permittivity and Born charges with their ground state (18 atoms, 36 k-points, further k-points of its own for the field's response): 30 s on 16 vCPUs (AMD EPYC).", "Our DFT code, r²SCAN DFPT Γ-point phonons with their ground state (18 atoms, 144 k-points): 60 s on 16 vCPUs (AMD EPYC).", "pydefect, finite-size charge corrections, 18 runs: 2 to 5 s each on 4 vCPUs, summing to 62 s.", "Its runs, timed or not, include those on the perfect crystal, and any on an element, but not those behind its hull of competing phases."]}}